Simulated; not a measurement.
{"formula": "Ca2HfO4", "space_group": "Pbca", "property": "refractive index and optical absorption", "method": {"name": "r²SCAN by independent particles, moved to HSE06's gap, without excitons, local fields, phonons or spin–orbit coupling", "program": "dft", "known_error": "In our tests on 54 crystals with direct gaps over 1.2 eV, it missed the refractive index measured below the gap by 3% on average, while Abbe numbers were about a quarter too high, and absorption near the edge was often only half the measured."}, "notes": ["The onsets share the error of HSE06's gap. In our tests on 19 crystals other than halides to which it gave over 6 eV, HSE06 missed the measured gap, mostly an edge of absorption, by 0.65 eV on average, and was usually too narrow.", "The remaining notes are on the crystal's structure and ground state.", "The gap in r²SCAN is typically 20 to 30% too narrow, by our tests."], "caution": "The crystal's structure or ground state is in some doubt; see the notes after the results.", "structure": {"cell": {"a": 5.639, "b": 5.766, "c": 11.841}, "sites": [["Ca", "8c", 0.0107, 0.0551, 0.3452], ["Hf", "4a", 0, 0, 0], ["O", "8c", 0.0955, 0.0416, 0.8321], ["O", "8c", 0.1971, 0.1989, 0.5337]], "relaxed_in": "r²SCAN", "starting_structure": "a calculated one from the Alexandria database"}, "values": {"refractive_index_at_long_wavelengths": 1.88, "electronic_permittivity": 3.54, "refractive_index_at_589_nm": 1.91, "refractive_index_at_589_nm_by_polarisation": {"along a": 1.91, "along b": 1.9, "along c": 1.92}, "birefringence_at_long_wavelengths": 0.02, "birefringence_at_589_nm": 0.021, "abbe_number": 44, "onset_of_direct_absorption_at_1_per_μm_eV": 6.26, "onset_above_band_gap_eV": 0.19, "onset_of_direct_absorption_at_10_per_μm_eV": 6.69, "direct_absorption_at_589_nm_per_μm": 0, "efficiency_of_an_ideal_solar_cell_0.5_μm_thick_by_direct_absorption_percent": 0.0}, "ground_state": {"method": "r²SCAN", "program": "dft", "energy_above_hull_meV_per_atom": 37, "magnetic_order": "none"}, "notes_on_the_results": {"notes": ["Every transition is moved up by 1.12 eV, which makes the least direct gap 6.16 eV, as in HSE06. The band gap in HSE06 is 6.07 eV, and without phonons nothing is absorbed between the two.", "The transition across r²SCAN's least direct gap, at Γ, is weak: its Kane energy 2|p|²/m is 0.53 eV, as a mean over polarisations (0.00 along a, 1.5 along b and 0.08 along c). That is summed over the 3 transitions within about 0.03 eV of the lowest. The first transition at that point whose mean Kane energy is 1 eV or more lies 0.24 eV higher.", "Some polarisation reaches 1 per μm at 6.20 eV, and at 6.40 eV all of them do, a spread of 0.20 eV. By axis, it is first reached at 6.27 eV along a, 6.20 eV along b and 6.40 eV along c.", "Up to 13 eV, the mean ε₂, smoothed, has peaks of 5.8 at 7.7 eV and 4.0 at 11.2 eV.", "The remaining notes are on the crystal's structure and ground state.", "Another structure of this formula, one from the Materials Project in space group Pbam, lies 34 meV per atom below the crystal."]}, "run_times": {"this_property": ["HSE06 single point with band energies (28 atoms, 18 k-points, bands at 7 k-points): 53 s on 16 vCPUs (AMD EPYC).", "r²SCAN single point with independent-particle optics, 2 runs (28 atoms, 48 k-points): 58 s (1 k-point for the optics, 113 empty bands) and 14 min (143 empty bands) on 4 vCPUs (AMD EPYC).", "Together these used 76 vCPU-minutes."]}}